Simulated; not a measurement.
{"formula": "Mn2Ge", "space_group": "P-62m", "property": "surface energy and work function", "of": {"face": "(1 1 -2 1)", "terminations": ["MnGe, with Mn at 0.45 Å beneath it as cut", "2 Ge, with 2 Mn at 0.24 Å beneath it as cut"]}, "method": {"name": "r²SCAN on a slab", "program": "dft", "known_error": "In our r²SCAN tests on four faces of Fe and Ni, work functions were 0.25 to 1.0 eV too low, and Fe's mean surface energy matched measurement; other magnets' are untested."}, "notes": ["The slab was started in the crystal's magnetic order, and no other was tried at the face.", "The surface stress is rough: in our test on one face of a metal, it went from 0.8 to 1.9 N/m with the mesh and the thickness.", "The moments are sizes, for each element's outermost atoms, however deep those lie. Each is within a sphere whose radius is about 0.4 of its atom's shortest bond, so a change in that bond at the face changes the value by that alone.", "The cut breaks 22.3 Mn–Ge (2.42 to 2.63 Å) and 20.4 Mn–Mn (2.80 to 2.99 Å) bonds per nm², for the two new faces together.", "The slab's two sides differ, so its energy and stress are their means, and any pair of numbers is in the order of the terminations.", "The slab is bare and stoichiometric. A learned potential (PET-OMat) chose its cut and starting positions, from which r²SCAN relaxed it, with its middle held. A reconstruction may have been missed, and no other thickness was tried.", "The remaining notes are on the crystal's structure and ground state.", "r²SCAN can give a metal moments that are too large, or that the real one lacks, and can choose the wrong order.", "r²SCAN's large moments on Mn made several metals' volumes over 5% too large in our tests."], "structure": {"cell": {"a": 6.586, "c": 3.379}, "sites": [["Mn", "3f", 0.3984, 0, 0], ["Mn", "3g", 0.7377, 0, 0.5], ["Ge", "1a", 0, 0, 0], ["Ge", "2d", "1/3", "2/3", 0.5]], "relaxed_in": "r²SCAN", "starting_structure": "a calculated one from the Open Quantum Materials Database", "slab": {"atoms": 45, "thickness_A": 11.8, "surface_cell": {"a": 7.4, "b": 7.4, "gamma": 100.8}}}, "values": {"mean_surface_energy_J_per_m2": 1.26, "work_function_eV": [4.21, 4.44], "mean_tensile_surface_stress_averaged_over_directions_N_per_m": 0.3, "outer_atoms_move_out_from_slab_middle_A": [{"Ge": 0.34, "Mn": 0.06}, {"Ge": 0.06}], "moment_within_spheres_of_topmost_atoms_μB": [{"Mn": 3.74}, {"Mn": 3.68}], "their_moment_within_spheres_in_the_crystal_μB": [{"Mn": 3.05}, {"Mn": 3.41}]}, "ground_state": {"method": "r²SCAN", "program": "dft", "energy_above_hull_meV_per_atom": 4, "magnetic_order": "ferromagnetic"}, "run_times": {"this_property": ["The learned potential PET-OMat, first guess at the structure, which DFT may not use (9 atoms): 8 s on 4 vCPUs (Intel Xeon).", "The learned potential PET-OMat, screening and relaxations of candidate slabs, 3 runs (at most 96 atoms): from 24 s (1 face) to 3.4 min (11 faces) on 16 vCPUs (AMD EPYC), summing to 4.5 min.", "r²SCAN relaxation in a fixed cell, 3 runs (spin-polarised, cell with vacuum): from 49 s (18 atoms, 66 k-points, 4 steps) to 7.0 min (45 atoms, 25 k-points, 5 steps) on 16 vCPUs (Intel Xeon), summing to 10 min.", "r²SCAN single point, 6 runs (spin-polarised): from 31 s (9 atoms, 1,620 k-points) to 4.6 min (45 atoms, 64 k-points, cell with vacuum) on 16 vCPUs (Intel Xeon), summing to 13 min.", "Together these used 7.3 vCPU-hours.", "These runs were for 3 cuts of its faces together."]}}